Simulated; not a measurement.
{"formula": "Rb2RhO4", "space_group": "C2/m", "property": "band gap", "method": {"name": "HSE06, without phonons or spin–orbit coupling", "program": "dft", "known_error": "In our one test on a magnet of a 4d or 5d metal HSE06's gap was about 2 eV wider than the measured one, and in 44 magnetic insulators of 3d metals it missed by 0.7 eV on average."}, "notes": ["Whether the gap is direct is judged in the zone of the magnetic cell, which is twice as large as the crystal's primitive cell and folds its bands.", "An atomic sphere holds only a third to three quarters of a 4d or 5d ion's spin.", "The remaining notes are on the crystal's structure and ground state.", "r²SCAN can choose the wrong magnetic order, or give one to a crystal that really has none."], "caution": "Some of these results are doubtful; see the notes after them.", "structure": {"cell": {"a": 13.025, "b": 6.136, "c": 7.852, "beta": 116.82}, "sites": [["Rb", "4i", 0.0197, 0, 0.2423], ["Rb", "4i", 0.3456, 0, 0.2453], ["Rh", "4i", 0.3217, 0, 0.774], ["O", "4i", 0.1682, 0, 0.6468], ["O", "4i", 0.4065, 0, 0.6487], ["O", "8j", 0.1432, 0.258, 0.0829]], "relaxed_in": "r²SCAN", "starting_structure": "a calculated one from the Alexandria database"}, "values": {"band_gap_eV": 1.62, "gap_type": "indirect, but nearly direct", "least_direct_gap_eV": 1.64, "sizes_of_the_largest_moments_within_atomic_spheres_μB": {"Rh": 0.36, "O": 0.12}}, "ground_state": {"method": "r²SCAN", "program": "dft", "energy_above_hull_meV_per_atom": 94, "band_gap_eV": 0.29, "magnetic_order": "antiferromagnetic"}, "notes_on_the_results": {"notes": ["HSE06 can hold up moments and open a false gap in a compound of a 4d or 5d metal that is really a metal, as many ruthenates and molybdates are.", "The remaining notes are on the crystal's structure and ground state.", "The ground state leaves out spin–orbit coupling, which is strong on Rh, and can change or remove the moments, and with them the order and any gap."]}, "run_times": {"this_property": ["HSE06 single point with band energies, 2 runs (28 atoms, 18 k-points, spin-polarised): 77 s (bands at 6 k-points) and 86 s (bands at 7 k-points) on 32 vCPUs (Intel Xeon)."]}}